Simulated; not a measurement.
{"formula": "Ba2Ti7O16", "space_group": "R-3", "property": "dielectric response", "method": {"name": "r²SCAN perturbation theory, at 0 K", "program": "dft", "known_error": "In our tests against measurements, in r²SCAN, electronic permittivities over 5, in transition metals' compounds, were typically 16% too high (12 crystals)."}, "notes": ["The indices and the reflectance, at normal incidence, hold well below the gap and above the vibrations, and the polarisability is by Clausius and Mossotti's relation. A single permittivity is a mean over directions, and the single index and the reflectance follow from the mean electronic permittivity. The principal indices are listed lowest first, and the birefringence is their spread.", "Tensors have x along a and y in the plane of a and b, and a Born tensor is that of the atom at its site's listed position, with a row for each direction of the field. An element's sites are numbered in the structure's order.", "The listed frequencies are harmonic, at Γ and transverse, with each degenerate set given once, and a negative one is imaginary. Stability away from Γ wasn't calculated.", "The remaining notes are on the crystal's structure and ground state.", "The gap in r²SCAN is typically 20 to 30% too narrow, by our tests."], "values": {"static_permittivity": null, "electronic_permittivity": 6.47, "ionic_permittivity": null, "refractive_index": 2.54, "principal_refractive_indices": [2.51, 2.51, 2.61], "birefringence": 0.099, "reflectance_below_the_gap": 0.19, "electronic_polarisability_Å3_per_formula_unit": 43.0, "static_permittivity_tensor": null, "electronic_permittivity_tensor": [[6.3, 0, 0], [0, 6.3, 0], [0, 0, 6.81]], "born_charges_e": [{"site": "Ba", "mean": 2.86, "tensor": [[2.6, 0, 0], [0, 2.6, 0], [0, 0, 3.38]]}, {"site": "Ti1", "mean": 7.24, "tensor": [[6.29, -0.11, 0], [0.11, 6.29, 0], [0, 0, 9.14]]}, {"site": "Ti2", "mean": 5.6, "tensor": [[5.65, 0.86, 0.59], [0.84, 5.26, -0.68], [0.31, -0.48, 5.89]]}, {"site": "O1", "mean": -3.0, "tensor": [[-3.62, 0.3, 0], [-0.3, -3.62, 0], [0, 0, -1.77]]}, {"site": "O2", "mean": -2.65, "tensor": [[-3.1, -0.35, 0], [0.35, -3.1, 0], [0, 0, -1.74]]}, {"site": "O3", "mean": -3.18, "tensor": [[-2.02, 0.59, -0.89], [0.56, -2.79, 1.44], [-0.86, 1.42, -4.72]]}, {"site": "O4", "mean": -2.7, "tensor": [[-3.15, -0.41, 0.33], [-0.43, -2.3, -0.09], [0.11, 0, -2.64]]}], "infrared_active_frequencies_cm-1": [-57, 89, 117, 178, 200, 204, 259, 276, 276, 319, 331, 341, 361, 366, 410, 450, 462, 467, 478, 498, 516, 578, 661, 687], "permittivity_that_each_adds": null, "other_optical_frequencies_cm-1": [120, 138, 159, 171, 181, 234, 261, 292, 315, 329, 333, 352, 389, 402, 420, 437, 468, 488, 522, 549, 574, 598, 723, 763], "highest_polar_longitudinal_frequency_cm-1": 744}, "structure": {"cell": {"a": 6.168, "c": 25.366}, "sites": [["Ba", "6c", 0, 0, 0.3337], ["Ti", "3a", 0, 0, 0], ["Ti", "18f", 0.0021, 0.3681, 0.8818], ["O", "6c", 0, 0, 0.2301], ["O", "6c", 0, 0, 0.436], ["O", "18f", 0.0057, 0.2589, 0.9526], ["O", "18f", 0.0161, 0.2803, 0.138]], "relaxed_in": "r²SCAN", "starting_structure": "a guess, made by putting other elements into a known structure and scaling its cell"}, "ground_state": {"method": "r²SCAN", "program": "dft", "energy_above_hull_meV_per_atom": 146, "magnetic_order": "none"}, "notes_on_the_results": {"notes": ["The static permittivity is too unsure to count as a result. A vibration at Γ is imaginary, at 57i cm⁻¹, so in r²SCAN the crystal would distort, unless zero-point motion or heat holds it. The ions' response holds only at a minimum. Moving the atoms along the vibration at 57i cm⁻¹ would lower the space group to R3. From the electrons and the real vibrations alone, the static permittivity would be 102 in the plane of a and b and 54.9 along c, with a mean of 86.5.", "The lowest optical vibration's kinetic energy is 73% Ti, 17% O and 10% Ba, and the highest one's 90% O and 10% Ti.", "By site, the lowest vibration's kinetic energy is 40% Ti1, 33% Ti2 and 10% Ba.", "The structure's symmetry forbids piezoelectricity."]}, "run_times": {"this_property": ["r²SCAN DFPT Γ-point phonons, permittivity and Born charges with their ground state (25 atoms, 81 k-points, further k-points of its own for the field's response): 70 s on 16 vCPUs (AMD EPYC)."]}}